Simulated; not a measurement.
{"formula": "Na3Li(SO4)2·6H2O", "space_group": "R3c", "property": "the elastic constants, and the bulk, shear and Young's moduli", "method": {"name": "small strains, starting from the crystal as relaxed in vdW-DF-cx", "program": "VASP 6.6.1", "run_in": "vdW-DF-cx", "as_run": ["VASP strained the relaxed crystal, in vdW-DF-cx."], "in_general": "The cell is strained slightly along each independent direction, its atoms are relaxed, and the elastic constants are read from the stresses, in the ground state's own method and magnetic order. The moduli are Hill's means for a dense polycrystal at 0 K. They say how a perfect crystal gives at first, and nothing of when it yields or breaks. Our DFT code, VASP or ABINIT gives the forces and stresses, and our own scripts fit the constants to them. Outside our DFT code they also relax the atoms, and they correct VASP's stress for its cutoff."}, "notes": ["VASP strained the relaxed crystal, in vdW-DF-cx."], "values": {"bulk_modulus_in_GPa": 30, "shear_modulus_in_GPa": 16, "Young's_modulus_in_GPa": 40}, "structure": {"cell": {"a": 8.455, "c": 30.436}, "sites": [["Na", "18b", 0.0273, 0.2638, 0], ["Li", "6a", 0, 0, 0.2596], ["H", "18b", -0.0008, 0.3208, 0.8751], ["H", "18b", 0.035, 0.4345, 0.4577], ["H", "18b", 0.1013, 0.3371, 0.4244], ["H", "18b", 0.149, 0.4581, 0.2396], ["S", "6a", 0, 0, 0.1478], ["S", "6a", 0, 0, 0.3989], ["O", "6a", 0, 0, 0.1959], ["O", "6a", 0, 0, 0.4478], ["O", "18b", 0.0652, 0.1897, 0.3819], ["O", "18b", 0.119, 0.4282, 0.2081], ["O", "18b", 0.1438, 0.427, 0.449], ["O", "18b", 0.1873, 0.4854, 0.2971]], "relaxed_in": "vdW-DF-cx", "starting_structure": "a calculated one from the Open Quantum Materials Database"}, "notes_on_the_results": {"notes": ["Elastic constants in GPa (atoms relaxed under strains of about 1%, x along a and y in the plane of a and b): C₁₁ = 53.0, C₁₂ = 19.8, C₁₃ = 17.5, C₃₃ = 51.8, C₄₄ = 14.0, C₁₄ = −2.2.", "A polycrystal, by Hill's mean: bulk modulus 29.7 GPa, shear modulus 15.6 GPa, Young's modulus 39.8 GPa, Poisson's ratio 0.28."]}, "run_times": {"this_calculation": ["The learned potential PET-OMat, finite-difference Hessian to precondition DFT's relaxation, 5 runs (64 atoms): 20 to 44 s each on 4 vCPUs (Intel Xeon), summing to 3.2 min.", "VASP, vdW-DF-cx relaxation in a fixed cell for the elastic constants, 5 runs (64 atoms, 36 k-points): from 6.7 min (2 steps) to 33 min (4 steps) on 32 vCPUs, summing to 99 min.", "Together these used 53 vCPU-hours."]}}